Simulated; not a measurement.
{"step": "Al(acac)(CH3)2* → Al(CH3)2* + acac*", "abbreviations": {"acac": "acetylacetonate, C5H7O2"}, "face": "IrAl(110)", "about": "Part of a network of reactions for the thermal atomic layer deposition of IrAl on itself. The slab was cut from the crystal at rev-vdW-DF2's lattice (a = 3.006 Å), and is 6.5 Å thick, with its lowest 50% of atoms held and Al and Ir outermost. In rev-vdW-DF2 it had the lowest surface energy, by only 1 to 3%, of 8 endings of 5 low-index faces that aren't polar, each in its smallest cell, at chemical potentials midway between those of the film's equilibria with its two neighbouring solids. In rev-vdW-DF2's tests of this slab with Cl, CO and an adatom, a finer k-mesh than the energies' moved an energy of adsorption by up to 0.04 eV (2.2%), a wider cell (where the site was the same) by 0.02 eV (1.0%), and more held layers by 0.08 eV (4.1%), where the percentages are of those energies' mean size.", "method": "Plane-wave PAW DFT in our DFT code. rev-vdW-DF2 made the structures and vibrations, from starts that learned potentials proposed, and r²SCAN+rVV10, optB88-vdW and RPBE are single points on those structures. optB88-vdW is close kin to rev-vdW-DF2, so their agreement shows little, and RPBE has no dispersion, so it binds large fragments too weakly. A star marks what is adsorbed. Each fragment is alone in its cell on a clean face, where a film that grows is crowded and rough. Energies are electronic, with no zero-point energy unless they say so. The slab is Al56Ir56, with its lowest 56 atoms held, in a cell of 1.79 nm² by 25 Å, with a dipole correction. Its k-mesh is 2×2 shifted for structures and 2×2 shifted for energies, which are extrapolated from a Gaussian smearing of 0.2 eV. Each energy had a search for lower electronic states. rev-vdW-DF2's also tested for a magnet, and the other methods have spin only where it found one. Wavenumbers are with the slab held still, so by the reduced mass the stretch of a bond to one of its atoms is too low, by up to about half where that atom is much the lighter. Reactants and products are each at their lowest found, and apart, from runs that aren't among those timed here. Free molecules and solids were relaxed in rev-vdW-DF2 too, in cells and meshes of their own, and each method has one cutoff for them and the slab. Atoms count as bonded within 1.22 times the sum of their covalent radii plus 0.1 Å, and hollows of different stacking aren't told apart.", "search": "The learned potential PET-MAD began 32 scans, and refined the lowest. Another learned potential climbed from 32 copies of the lowest tops. A second search began from a low pose of Al(acac)(CH3)2* that DFT had relaxed. DFT tried 2 of the lowest paths, and a lower one may exist. Moves between sites and conformers are taken to be faster than the step. One calculator jumped between all these structures, which is the likely cause of any warning on its trajectory's energy.", "known_errors": ["Against 15 barriers of small molecules on Ru, Rh, Ir and NiAl, derived from measurements (three are those of functionals that match molecular beams, one of them RPBE), the mean absolute error was 0.41 eV (46% of the mean size) in rev-vdW-DF2, 0.50 (55%) in r²SCAN+rVV10, 0.35 (39%) in optB88-vdW and 0.16 (18%) in RPBE. On average rev-vdW-DF2 put the 7 from the gas 0.56 eV (77%) too low, the 5 splittings on the surface 0.29 eV (31%) too low and the 3 recombinations 0.28 eV (22%) too high. In rev-vdW-DF2, 29 differences between them of over 0.2 eV (0.87 on average) were 58% off, and 86% had the right sign. So rev-vdW-DF2 missed our pass mark (0.2 eV and 25%, with differences under 50% off and 85% right in sign). RPBE met it. Trends between faces are barely tested. No measured case had a halogen, a precursor or a large ligand, or was on Mo or a silicide.", "In all 26 whole reactions that were checked against tabulated enthalpies (of metal halides, carbonyls and RuO₄), all four methods put the way from the gaseous precursor to the film too far uphill, by a mean 1.6 to 1.9 eV a molecule (47% to 57% of the mean size). Their spread doesn't show this error, and how it's shared among the steps is unknown.", "A random 162 steps were searched again on PET-MAD alone, about three times as hard and from another seed. In rev-vdW-DF2 its top was over 0.1 eV lower (about 14% of a typical barrier) in 24, and that much higher in 11. Only 10 of the lower ones were converged saddles that lead to the products, and those were at most 0.5 eV lower.", "As a test of the program alone, VASP made r²SCAN+rVV10 single points on the same structures for 1099 steps of smaller fragments without spin. Its barriers differed from our DFT code's by a mean 0.004 eV (0.6% of their mean size), and by at most 0.03."], "outcome": "The top is a saddle that was converged on DFT's forces, with a negative curvature along its mode. DFT relaxations from its two sides gave the structures before and after it. Those could stop at 0.05 eV/Å, so either may be a shelf and no true minimum. It's the highest point of a path of several stages, not all of which DFT followed.", "top_above_the_reactants_eV": {"r²SCAN+rVV10": 1.36, "optB88-vdW": 1.37, "RPBE": 1.2}, "top_above_the_free_molecule_eV": {"r²SCAN+rVV10": -0.98, "optB88-vdW": -0.42, "RPBE": 1.71, "signs": "differ, but only by RPBE's"}, "reaction_energy_eV": {"rev-vdW-DF2": 0.63, "r²SCAN+rVV10": 0.7, "optB88-vdW": 0.7, "RPBE": 0.26, "range": "0.44 eV, 77% of their mean size (0.07 eV without RPBE)", "signs": "agree"}, "rates": {"about": "By transition-state theory, at kT/h over the highest in free energy of the top and the two sides, with no tunnelling, diffusion or count of equivalent paths. Where two fragments meet, a constant is per site, and is to be multiplied by both coverages. The adsorbate's atoms vibrate harmonically on a rigid slab, with imaginary modes and those under 50 cm⁻¹ raised to that, which understates the entropy of what is loosely bound.", "°C": [200, 300, 400], "forward": {"rev-vdW-DF2_zero_point_change_to_the_top_eV": -0.07, "rev-vdW-DF2_prefactor_over_the_top_at_300_°C_per_s": "1.1e+14", "log10_rate_constant_per_s": {"rev-vdW-DF2": [1.2, 3.6, 5.2], "r²SCAN+rVV10": [0.2, 2.7, 4.5], "optB88-vdW": [0.1, 2.6, 4.4], "RPBE": [2.0, 4.2, 5.7], "range": [1.9, 1.6, 1.3], "range_without_RPBE": [1.1, 1.0, 0.8]}}, "backward": {"rev-vdW-DF2_zero_point_change_to_the_top_eV": -0.02, "rev-vdW-DF2_prefactor_over_the_top_at_300_°C_per_s": "1.1e+12", "log10_rate_constant_per_s": {"rev-vdW-DF2": [5.5, 6.6, 7.4], "r²SCAN+rVV10": [5.2, 6.4, 7.3], "optB88-vdW": [5.2, 6.4, 7.2], "RPBE": [2.3, 4.0, 5.2], "range": [3.2, 2.6, 2.2], "range_without_RPBE": [0.3, 0.2, 0.2]}}, "from_the_gas": {"about": "Of an ideal gas that is trapped at every collision, and then either leaves or takes this step, on 15 sites a nm².", "collisions_per_site_and_s_at_10_Pa": [6500.0, 5900.0, 5400.0], "log10_chance_per_collision": {"rev-vdW-DF2": [-1.3, -2.4, -3.1], "r²SCAN+rVV10": [0.0, -0.1, -0.7], "optB88-vdW": [-3.6, -4.3, -4.8], "RPBE": [-26.3, -23.1, -20.8], "range": [26.3, 23.0, 20.1], "range_without_RPBE": [3.6, 4.2, 4.1]}}}, "in_rev-vdW-DF2": {"apart": {"Al(acac)(CH3)2*": "Al to 2 Al and 1 Ir; C to 1 Al and 1 Ir; H to 1 Al; C to 1 Ir (×3); O to 1 Al (×2)", "Al(CH3)2*": "Al to 2 Al and 2 Ir; C to 1 Ir", "acac*": "C to 1 Ir (×2); O to 1 Al and 1 Ir; O to 1 Al"}, "along_the_path": {"before": {"eV_against_the_top_on_the_structures_mesh": -0.56, "parting_Al1–O15_Å": 1.86, "bonded": "Al to 1 Al and 2 Ir; C to 1 Ir (×4); O to 1 Al; O to 1 Ir"}, "top": {"eV_against_the_top_on_the_structures_mesh": 0.0, "parting_Al1–O15_Å": 2.6, "bonded": "Al to 2 Al and 2 Ir; C to 1 Ir (×4); O to 2 Al; O to 1 Al and 1 Ir"}, "after": {"eV_against_the_top_on_the_structures_mesh": -0.07, "parting_Al1–O15_Å": 3.23, "bonded": "Al to 2 Al and 2 Ir; C to 1 Ir (×4); O to 2 Al; O to 1 Al and 1 Ir"}}, "at_the_top": {"bonds_to_the_slab_Å": {"Al1–Ir(s)": [2.44, 2.59], "Al1–Al(s)": [2.74, 3.02], "C6–Ir(s)": [2.27], "C14–Ir(s)": [2.18], "O15–Al(s)": [1.95, 2.34], "C16–Ir(s)": [2.24], "C18–Ir(s)": [2.15], "O23–Al(s)": [2.03], "O23–Ir(s)": [2.19]}, "own_bonds_Å": {"Al1–C2": 1.96, "Al1–C6": 2.31, "C10–C14": 1.51, "C14–O15": 1.4, "C14–C16": 1.44, "C16–C18": 1.48, "C18–C19": 1.5, "C18–O23": 1.38}, "bader_charge_e": -0.57, "bader_charges_e": {"Al1": 2.08, "C2": -0.71, "C6": -0.42, "C10": 0.04, "C14": 0.4, "O15": -1.34, "C16": -0.1, "C18": 0.44, "C19": 0.03, "O23": -1.2}, "work_function_eV": {"clean": 5.18, "with_it": 4.42}, "d_band_centre_of_the_bonded_atoms_when_clean_eV": -1.7, "largest_move_of_a_slab_atom_Å": 0.35, "wavenumbers_cm-1": "51 64 71 89 115 118 137 153 170 195 205 214 229 231 253 260 276 288 295 368 373 391 447 466 502 569 629 639 653 656 692 757 792 805 912 933 988 1007 1017 1079 1169 1172 1207 1210 1240 1351 1356 1380 1395 1395 1400 1418 1421 1423 1426 1443 2882 2911 2914 2933 2934 2977 2979 2992 3006 3020 3022 3027 3031", "structure_Å": "Al1 0.00 0.00 1.88; C2 -0.34 -0.39 3.76; H3 0.55 -0.27 4.40; H4 -0.71 -1.42 3.85; H5 -1.14 0.27 4.16; C6 1.45 1.77 2.15; H7 0.58 2.19 2.68; H8 2.19 2.59 2.13; H9 1.94 1.01 2.78; C10 4.38 -1.37 2.90; H11 4.85 -0.43 2.55; H12 5.18 -2.09 3.09; H13 3.86 -1.16 3.86; C14 3.38 -1.90 1.92; O15 2.39 -0.96 1.57; C16 3.05 -3.30 1.95; H17 3.74 -3.93 2.53; C18 1.69 -3.86 1.85; C19 1.21 -4.79 2.93; H20 1.92 -5.62 3.07; H21 1.15 -4.23 3.89; H22 0.23 -5.19 2.69; O23 0.72 -2.99 1.37; Al(s) 1.32 -1.56 0.05; Al(s) -1.27 1.91 -0.09; Ir(s) 1.23 1.23 -0.04; Ir(s) -1.15 -0.70 -0.16; Ir(s) 3.90 -2.71 -0.04; Al(s) 3.70 0.16 -0.01; Ir(s) 1.39 -4.33 -0.23"}}, "notes": ["Whatever has over nine atoms other than H is in a wider cell than the rest. Each energy is taken against its own cell's clean slab.", "In RPBE the reactant lies above the free molecule at this structure, so that method's rates here mean little.", "No barrier was sought between the gas and its adsorbed state."], "doubts": ["Some of these results are doubtful; see the notes after them."], "notes_on_the_results": {"doubts": ["Al(acac)(CH3)2* is 0.12 eV higher in rev-vdW-DF2 in the lowest pose found with no bond past the usual limit.", "On a rigid slab the saddle has no imaginary mode, so its lowest one is left out of the rates."]}, "run_times": ["a search for a fragment's poses with the learned potential PET-MAD (135 atoms): 1,045 s on 16 vCPUs (Intel Xeon).", "a search for a step's saddles with the learned potential PET-MAD, 2 runs (135 atoms): 3,059 to 5,155 s each on 16 vCPUs (AMD EPYC, Intel Xeon).", "rev-vdW-DF2 search for a saddle and its ends in our DFT code, with the learned potential PET-MAD choosing the steps, 2 runs (135 atoms): 1,096 to 4,774 s each on 16 vCPUs (AMD EPYC).", "rev-vdW-DF2 relaxation of a slab in our DFT code (112 atoms): 81 s on 16 vCPUs (AMD EPYC).", "rev-vdW-DF2 single point on a slab in our DFT code, with a search for lower electronic states, 3 runs (112 to 135 atoms): 57 to 908 s each on 16 vCPUs (AMD EPYC, Intel Xeon).", "r²SCAN+rVV10 single point on a slab in our DFT code, with a search for lower electronic states, 2 runs (112 to 135 atoms): 223 to 245 s each on 16 vCPUs (AMD EPYC).", "optB88-vdW single point on a slab in our DFT code, with a search for lower electronic states, 2 runs (112 to 135 atoms): 55 to 75 s each on 16 vCPUs (AMD EPYC).", "RPBE single point on a slab in our DFT code, with a search for lower electronic states, 2 runs (112 to 135 atoms): 50 to 52 s each on 16 vCPUs (AMD EPYC).", "searches for saddles and their ends with a learned potential, and not DFT (135 atoms): 12 s on one shared H100.", "rev-vdW-DF2 force constants of an adsorbate by finite differences in our DFT code, 4 runs (135 atoms): 857 to 4,492 s each on 16 vCPUs (AMD EPYC, Intel Xeon)."]}